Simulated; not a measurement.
{"formula": "HoCoC2", "space_group": "Amm2", "property": "phonon-limited electrical resistivity", "method": {"name": "Harmonic phonons and their coupling to the electrons by linear response in r²SCAN, without spin–orbit coupling, and then the Boltzmann equation, whose result our own script scales to the converged plasma energy", "program": "our DFT code", "known_error": "In our tests it gave 0.35 to 1.6 times the measured resistivities of 37 compounds, and typically 0.85 times, but no crystal in those tests has 4f moments."}, "notes": ["The mesh of phonons stands for a supercell 11 Å wide. The electrons' smearing of 0.4 eV, with which the phonons were calculated, can hide a weak charge-density wave. For the sums over the Fermi surface, the phonons and their coupling were interpolated onto a much denser mesh.", "The resistivity that is given without an axis is the inverse of the conductivity's mean over directions, the mean free path is a mean too, and the plasma energy a root mean square.", "The mean free path isn't scaled to the converged plasma energy, and its convergence with the mesh for the Fermi surface wasn't checked. With an eighth of the points on the mesh for the Fermi surface, the resistivity comes out within 1%, and the wire's differs by under 1%. The full mesh's density of states is within 3% of the converged one. The phonons' own mesh wasn't refined. At q = (0, 0, 1), q = (0, 0.5, 0.5), q = (0.5, 0, 1) and q = (0.5, 0.5, 0.5) in the reciprocal axes of the cell that is given, where a distortion would double the primitive cell, the phonons are merely interpolated, so an instability there could be missed.", "The 4f moments of Ho, which would scatter the carriers too, are left out.", "In our tests on 20 superconductors, λ in r²SCAN was typically 1.5 times the value inferred from experiment.", "The remaining notes are on the crystal's structure and ground state.", "Ho is calculated as trivalent, with its 4f electrons held in the core, so their moment and levels are left out. Its PAW file is pslibrary's, regenerated with an added f projector that was set by agreement with VASP."], "structure": {"cell": {"a": 3.529, "b": 4.461, "c": 5.944}, "sites": [["Ho", "2a", 0, 0, 0], ["Co", "2b", 0.5, 0, 0.3845], ["C", "4e", 0.5, 0.1542, 0.693]], "relaxed_in": "r²SCAN", "starting_structure": "a calculated one from the Materials Project"}, "values": {"resistivity_300K_microohm_cm": 55, "resistivity_by_axis_300K_microohm_cm": {"a": 44, "b": 70, "c": 56}, "resistivity_rise_300K_percent_per_K": 0.45, "resistivity_77K_microohm_cm": 4.8, "resistivity_of_8nm_wire_along_best_of_three_axes_300K_microohm_cm": 66, "current_weighted_mean_free_path_300K_nm": 5.3, "drude_lifetime_300K_fs": 19, "electronic_thermal_conductivity_by_wiedemann_franz_300K_W_per_m_K": 13, "plasma_energy_eV": 2.2, "plasma_energy_by_axis_eV": {"a": 2.4, "b": 2.0, "c": 2.1}, "root_mean_square_fermi_speed_1e6_m_per_s": 0.25, "states_of_both_spins_at_fermi_level_per_eV_per_atom": 0.34, "electron_phonon_coupling_lambda": 0.27, "transport_electron_phonon_coupling": 0.28, "phonon_energy_below_which_half_of_the_transport_coupling_lies_meV": 31, "phonon_energy_below_which_half_of_the_resistivity_at_77K_lies_meV": 16}, "ground_state": {"method": "r²SCAN", "program": "our DFT code", "energy_above_hull_meV_per_atom": 0, "magnetic_order_without_4f_moments": "none"}, "notes_on_the_results": {"notes": ["In μΩ cm, the resistivity is 1207 times the transport coupling, λ_tr, over the square of the plasma energy in eV, times 0.81 for how fully 300 K excites the phonons, and times 0.95 for the rest: the current favours the states that scatter least, and the bands change within kT of the Fermi level. The rise with temperature and the value at 77 K are by Ziman's formula, which at 77 K lay 10 to 80% above the full Boltzmann equation in our tests.", "The wire is a square one along a, the best of three directions at right angles, whose walls scatter every electron diffusely. Wires in other directions may differ: in our two tests on cubic metals, they gave up to 7% more in NiAl, and about twice as much in ReO₃."]}, "run_times": {"this_property": ["Our DFT code, r²SCAN single point (4 atoms, 180 k-points): 6 s on 4 vCPUs (Intel Xeon).", "Our DFT code, r²SCAN relaxation (4 atoms, 900 k-points, 4 steps): 24 s on 4 vCPUs (Intel Xeon).", "Our DFT code, r²SCAN relaxation (4 atoms, 4,500 k-points, 3 steps): 21 s on 16 vCPUs (Intel Xeon).", "Our DFT code, r²SCAN DFPT electron–phonon coupling with its ground state, Boltzmann resistivity and Eliashberg equations (4 atoms, 972 k-points, 36-point q-mesh, 18,432-point fine k- and q-mesh): 7.4 min on 60 vCPUs (Intel Xeon).", "Together these used 7.6 vCPU-hours."]}}